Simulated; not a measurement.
{"formula": "Na2Ti3O7", "space_group": "P2_1/m", "property": "relaxed structure and ground state", "method": {"name": "r²SCAN0", "program": "dft", "in_general": "The crystal is relaxed with density functional theory in a plane-wave PAW code, using r²SCAN0, a hybrid of r²SCAN with a quarter of exact exchange, with spin. DFT starts from a learned potential's guess (PET-MAD or PET-OMat) where that lies near the starting structure, and from the starting structure too where the guess goes far. A few collinear magnetic orders are tried wherever a moment survives, and the relaxation keeps the starting symmetry unless such an order lowers it. All this is at 0 K, for perfectly ordered crystals, without zero-point energy, spin–orbit coupling, a Hubbard U or long-range dispersion forces. Here r²SCAN relaxes each crystal first and searches its magnetic orders. r²SCAN0 then relaxes it again on a coarser k-mesh, and its energy is corrected to the usual mesh by the change that r²SCAN shows between the two. In HSE06, where we tested it, that leaves an error of about 2 meV per atom in an insulator, and up to 20 in a metal. Where both functionals give a crystal no moments and a gap of over 0.15 eV, and r²SCAN shows that the coarser mesh displaces its structure, that is corrected in the same way."}, "values": {"volume_Å3_per_atom": 11.85, "density_g_per_cm3": 3.52, "band_gap_eV": 6.01, "least_direct_gap_eV": 6.04, "magnetic_order": "none"}, "structure": {"cell": {"a": 8.512, "b": 3.761, "c": 9.076, "beta": 101.71}, "sites": [["Na", "2e", -0.0017, 0.25, 0.158], ["Na", "2e", 0.1795, 0.25, 0.586], ["Ti", "2e", 0.5314, 0.25, 0.2805], ["Ti", "2e", 0.6468, 0.25, 0.9847], ["Ti", "2e", 0.7492, 0.25, 0.676], ["O", "2e", 0.3048, 0.25, 0.3174], ["O", "2e", 0.4159, 0.25, 0.0441], ["O", "2e", 0.5158, 0.25, 0.7535], ["O", "2e", 0.65, 0.25, 0.462], ["O", "2e", 0.7179, 0.25, 0.1869], ["O", "2e", 0.8241, 0.25, 0.9084], ["O", "2e", 0.9431, 0.25, 0.6536]], "relaxed_in": "r²SCAN0", "starting_structure": "a measured one from the Crystallography Open Database", "before_relaxation": {"space_group": "P2_1/m", "cell": {"a": 8.571, "b": 3.804, "c": 9.135, "beta": 101.57}, "sites": [["Na", "2e", 0.008, 0.25, 0.154], ["Na", "2e", 0.182, 0.25, 0.595], ["Ti", "2e", 0.5278, 0.25, 0.2806], ["Ti", "2e", 0.642, 0.25, 0.9811], ["Ti", "2e", 0.7467, 0.25, 0.673], ["O", "2e", 0.291, 0.25, 0.313], ["O", "2e", 0.405, 0.25, 0.031], ["O", "2e", 0.497, 0.25, 0.745], ["O", "2e", 0.64, 0.25, 0.473], ["O", "2e", 0.721, 0.25, 0.195], ["O", "2e", 0.814, 0.25, 0.885], ["O", "2e", 0.938, 0.25, 0.645]]}}, "measured": ["Measured at an unlisted temperature: a = 8.571 Å, b = 3.804 Å, c = 9.135 Å and β = 101.57° (Andersson and Wadsley, Acta Crystallographica 14, 1245, 1961; COD 2310331). The relaxed volume is 2.5% smaller. In the measured cell, the relaxed fractional coordinates put every atom within 0.22 Å of its measured place."], "notes_on_the_results": {"notes": ["Relaxed Na₂Ti₃O₇: space group P2_1/m, 24 atoms in the primitive cell, 11.85 Å³ per atom, 3.52 g/cm³", "Neighbours: Na1 has 7 O at 2.44 to 2.71 Å. Na2 has 9 O (3 at 2.22 to 2.47 and 6 at 2.80 to 2.96 Å). Ti1 and Ti2 have 6 O at 1.75 to 2.17 Å [TiO₆ octahedron, uneven bonds, angles 78 to 105°]. Ti3 has 6 O (1 at 1.70 and 5 at 1.94 to 2.24 Å) [TiO₆ octahedron, uneven bonds, angles 76 to 104°]. O1 has 3 Ti (2 at 1.94 and 1 at 2.02 Å) and 2 Na at 2.71 and 2.85 Å. O2 has 4 Ti (2 at 1.96, 1 at 2.14 and 1 at 2.17 Å). O3 has 4 Ti (2 at 1.93, 1 at 2.17 and 1 at 2.24 Å, the nearest two 153° apart). O4 has 2 Ti at 1.75 and 1.95 Å (171° apart) and 2 Na at 2.47 Å. O5 has 2 Ti at 1.81 and 1.95 Å (108° apart) and 3 Na (1 at 2.45 and 2 at 2.80 Å). O6 has 2 Ti at 1.78 and 2.08 Å (107° apart) and 3 Na (1 at 2.44 and 2 at 2.56 Å). O7 has 1 Ti at 1.70 Å and 5 Na (1 at 2.22, 2 at 2.52 and 2 at 2.90 Å). The shortest Na–Ti distance is 3.02 Å, Ti–Ti 3.04 Å and Na–Na 3.44 Å.", "DFT ends in this structure both from the starting structure and from a learned potential's guess.", "Formation energy: −3.082 eV per atom, from bcc Na (space group Im-3m), ω-Ti (space group P6/mmm; r²SCAN0 puts this form 25 meV per atom lower than hcp Ti) and O₂ molecules.", "Magnetism: no moments.", "r²SCAN had relaxed the crystal to 12.06 Å³ per atom.", "Band gap (r²SCAN0): 6.01 eV, indirect, from Γ to the zone-boundary point k = (0, 0, 0.5). The least direct gap is 6.04 eV, at Γ. On this structure r²SCAN's gap is 3.67 eV, and its least direct gap is 3.68 eV. Here k is in the reciprocal axes of the conventional cell."]}, "run_times": {"this_calculation": ["The learned potential PET-MAD, first guess at the structure, which DFT may not use (24 atoms): 17 s on 4 vCPUs (Intel Xeon).", "r²SCAN single point, 4 runs (24 atoms): from 4 s (12 k-points) to 60 s (36 k-points, spin-polarised) on 4 vCPUs, summing to 2.2 min.", "r²SCAN single point (24 atoms, 150 k-points): 12 s on 16 vCPUs (Intel Xeon).", "r²SCAN relaxation, 2 runs (24 atoms): 36 s (36 k-points, 7 steps) and 47 s (30 k-points, 9 steps) on 16 vCPUs.", "r²SCAN0 relaxation (24 atoms, 12 k-points, 7 steps): 2.6 min on 16 vCPUs (AMD EPYC).", "r²SCAN single point with band energies, 2 runs (24 atoms, 36 k-points): 5 s (bands at 22 k-points) and 13 s (bands at 93 k-points) on 16 vCPUs (AMD EPYC).", "r²SCAN0 single point with band energies (24 atoms, 30 k-points, bands at 1 k-point): 55 s on 16 vCPUs (AMD EPYC).", "Together these used 96 vCPU-minutes."]}}